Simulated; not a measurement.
{"material": "amorphous SiO₂/largely crystalline HfO₂ with an oxide layer of 50% Ce and 50% Ge", "family": "dipole layers between amorphous silica and largely crystalline hafnia", "design": {"dopant": "Ge", "codopant": "Ce", "share": 50}, "added_cations_1e14_per_cm2": {"Ce": 3.63, "Ge": 3.63}, "method": "Learned potentials made this structure. NEP89 quenched the two films, and PET-MAD relaxed them, and then, with every mass set to 25 u, melted the middle of the stack at 5000 K, held it at 3200 K for 4.5 ps, cooled it to 1400 K in 9 ps and then to 100 K, and relaxed it. r²SCAN at 500 eV (PAW, Γ point, dipole correction) then relaxed it for up to 12 steps, towards 0.12 eV/Å. Atoms tagged 0 stayed where the potentials put them, and those tagged 2 moved as one body. The undoped stacks' and crystalline oxides' values were calculated beforehand in the DFT code, with the same PAW files. A threshold shift is the vacuum step of a blank, which is the same stack with a layer of HfO₂, less this stack's.", "check_against_measurements": "This method missed its check: for six elements, differences between mean shifts were 0.32 V off, where 0.25 was allowed and predicting no change gives 0.44. That supports a large change's direction, and not its size. The other quantities are unchecked. No measured shift was compared for Ce. No measured shift was compared for Ge.", "limits": "There is no silicon channel, gate metal or fixed charge, and the layer was put at the interface by hand. The potentials have no explicit long-range electrostatics. PET-MAD's energies favour large dipoles more than r²SCAN's do, so it probably exaggerates differences between layers. The slab's free faces can set its gap. The melt's height is fixed by an assumed volume for each oxide, which the added thickness mostly repeats.", "note": "This is one small glass. Its step scatters from glass to glass by 0.6 to 1.2 V, depending on the layer, so only the mean of many is a prediction. A state's shares are as the DFT code divides it among the atoms, and another division would give other shares.", "zero_of_the_shifts": "The blank only adds HfO₂ to HfO₂, which should shift nothing, yet its vacuum step lies 0.26 ± 0.05 V from that of the stack with no layer, for an unknown cause. So the zero of these shifts is unsure by about that much, and those from the blank were mostly more negative than the measured ones.", "threshold_shift_of_all_cells_V": {"mean": -0.392, "standard_error": 0.061, "cells": 122, "mean_from_the_stack_with_no_layer": -0.126}, "r2SCAN": {"vacuum_step_hafnia_less_silica_eV": -2.177, "slab_gap_eV": 0.98, "highest_filled_state_shares": {"O": 0.92, "Si": 0.02, "Hf": 0.0, "Ce": 0.05, "Ge": 0.01}, "lowest_empty_state_shares": {"O": 0.04, "Si": 0.0, "Hf": 0.0, "Ce": 0.96, "Ge": 0.0}, "threshold_shift_V": 0.25, "largest_force_left_eV_per_angstrom": 0.092, "dopants": {"Ce": {"effective_coordination_number": 5.28, "oxygen_bond_angstrom": 2.249, "share_of_its_oxygens_on_Si": 0.38, "share_of_its_oxygens_on_Hf": 0.48}, "Ge": {"effective_coordination_number": 3.98, "oxygen_bond_angstrom": 1.741, "share_of_its_oxygens_on_Si": 0.5, "share_of_its_oxygens_on_Hf": 0.21}}, "Si_O_Si_bridges": 40, "oxygens_on_one_Si": 16, "O_O_bonds": 0}, "structure_from_the_learned_potentials": {"cell_angstrom": [10.5, 10.5, 29.0], "elements": "O O O O Si O O Si Si Si O O Si O O O O Si Si O O O O O Si Si O Si O O O O O Si Si Si O Si Si Si Si O O O O O O Si O O O O O O O O O O Si Si Si O O Si O O Si O O O Si O O O O O Hf O O Hf O O O O Hf O O O O O O O Hf O Hf O Hf O O Hf O O Hf Hf Hf Hf O Hf Hf O O Hf O O Hf O O O O O O Hf Hf O Hf O O O O O Hf Hf Hf O O Hf O Hf O O Hf O O O O Ce Ce O O Ce O O Ge Ce Ge Ge O Ge O O O O O O O O O O", "tags": "101101000001100010010001011001010111111110001101100101011110111010010001211112222122122111112211122211121112211212122121211121121212222212211222111111111111111111111111", "positions_angstrom": [[2.738, 6.913, 9.742], [8.428, 9.501, 7.256], [1.512, 2.483, 9.29], [8.049, 2.683, 13.094], [6.46, 1.243, 5.779], [6.692, 7.001, 11.92], [7.334, 5.438, 5.496], [0.918, 10.482, 6.293], [5.293, 10.36, 8.024], [8.407, 6.592, 5.955], [3.147, 2.494, 5.862], [10.012, 1.308, 13.905], [6.508, 8.184, 10.852], [2.041, 4.934, 5.832], [6.105, 4.55, 7.746], [6.341, 0.931, 7.372], [5.176, 0.078, 9.615], [0.314, 2.493, 8.106], [7.405, 8.448, 7.951], [2.009, 9.692, 9.926], [0.814, 1.424, 7.016], [8.409, 8.034, 5.124], [5.873, 8.886, 7.563], [4.867, 5.321, 9.894], [0.693, 5.272, 6.7], [6.224, 0.475, 10.793], [7.512, 0.945, 9.948], [3.574, 0.929, 5.907], [9.287, 2.164, 8.499], [4.344, 2.821, 9.695], [3.861, 0.274, 7.383], [3.303, 9.201, 12.336], [2.281, 0.068, 5.395], [0.663, 9.358, 9.094], [3.3, 10.106, 16.299], [1.774, 3.637, 12.938], [6.053, 4.472, 12.535], [1.193, 6.574, 9.466], [9.077, 1.151, 9.779], [7.275, 5.54, 12.313], [2.318, 10.168, 11.446], [7.872, 6.982, 7.447], [10.147, 10.115, 5.345], [5.003, 0.852, 5.109], [6.531, 9.62, 11.627], [0.242, 7.884, 9.56], [0.218, 3.897, 7.365], [9.534, 2.267, 12.682], [2.918, 1.144, 11.201], [9.927, 5.966, 5.929], [1.153, 6.205, 7.928], [5.04, 7.892, 10.236], [7.592, 0.254, 5.119], [0.909, 10.215, 12.28], [3.555, 4.084, 7.873], [9.616, 1.688, 11.197], [3.752, 6.481, 12.118], [8.353, 5.119, 11.171], [2.824, 2.516, 10.325], [6.264, 4.364, 6.114], [4.102, 6.614, 10.519], [9.956, 10.349, 9.475], [0.647, 5.509, 10.523], [4.898, 4.13, 8.786], [0.12, 3.481, 12.674], [6.743, 2.852, 5.664], [3.355, 4.049, 6.247], [2.545, 3.617, 11.512], [0.94, 9.397, 7.497], [4.732, 4.597, 5.559], [8.635, 9.6, 5.646], [7.505, 8.371, 9.572], [4.623, 9.573, 22.075], [8.558, 0.808, 20.181], [0.775, 0.816, 20.053], [1.725, 5.056, 13.714], [5.784, 1.014, 15.786], [7.392, 0.826, 23.835], [2.094, 9.571, 21.869], [0.852, 2.573, 23.458], [7.392, 7.829, 23.847], [6.073, 4.193, 19.581], [7.391, 4.322, 23.841], [4.948, 4.327, 23.884], [7.344, 2.595, 19.718], [4.948, 7.821, 23.886], [4.627, 2.575, 22.07], [5.841, 6.255, 18.055], [6.034, 7.792, 20.043], [8.809, 2.664, 18.304], [3.278, 0.61, 20.201], [5.752, 1.628, 11.808], [6.097, 2.574, 23.464], [9.87, 9.572, 22.078], [1.93, 2.626, 19.787], [8.485, 4.354, 20.254], [9.881, 0.761, 18.516], [4.95, 0.826, 23.886], [7.343, 6.082, 21.886], [6.095, 9.573, 23.467], [9.444, 8.012, 12.097], [3.192, 4.517, 20.206], [9.817, 7.856, 18.636], [0.846, 6.074, 23.46], [4.608, 0.821, 18.674], [1.857, 9.56, 19.756], [3.296, 7.888, 20.129], [3.509, 7.823, 22.355], [6.091, 6.074, 23.467], [3.075, 4.15, 16.336], [0.282, 4.215, 16.323], [8.756, 7.825, 22.368], [6.037, 2.004, 17.601], [7.341, 9.575, 21.882], [7.192, 6.007, 19.712], [4.626, 6.075, 22.067], [10.204, 4.327, 23.888], [1.909, 10.306, 15.58], [2.145, 7.827, 23.833], [3.241, 9.486, 17.905], [9.872, 6.077, 22.074], [1.941, 6.105, 19.678], [7.168, 9.588, 19.768], [6.078, 0.93, 20.03], [3.512, 4.325, 22.352], [0.75, 4.342, 19.603], [8.545, 9.529, 18.284], [2.098, 2.576, 21.869], [3.237, 6.312, 18.052], [2.145, 4.32, 23.826], [4.666, 7.837, 18.576], [3.514, 0.824, 22.352], [8.76, 4.326, 22.367], [10.205, 0.825, 23.887], [9.874, 2.577, 22.074], [0.85, 9.571, 23.459], [0.735, 7.789, 20.089], [8.762, 0.825, 22.364], [2.145, 0.821, 23.823], [9.954, 0.924, 16.461], [9.906, 4.428, 18.108], [2.096, 6.08, 21.873], [10.203, 7.822, 23.891], [7.347, 2.579, 21.88], [5.728, 9.588, 18.269], [1.478, 2.078, 15.868], [4.577, 4.375, 17.964], [3.32, 7.243, 14.868], [0.964, 2.202, 18.026], [1.924, 5.814, 15.842], [3.62, 2.611, 18.743], [8.522, 7.794, 20.216], [9.21, 0.234, 15.066], [10.028, 5.896, 12.284], [0.05, 8.907, 13.048], [3.027, 7.659, 13.195], [0.522, 9.503, 18.239], [6.317, 2.808, 12.952], [4.702, 9.763, 15.568], [8.627, 6.061, 18.231], [3.728, 1.183, 16.687], [7.506, 0.308, 15.226], [9.814, 9.168, 14.626], [8.3, 5.717, 13.574], [2.221, 2.456, 13.939], [5.571, 2.422, 14.468], [0.632, 6.361, 17.93], [1.224, 7.581, 13.318]]}, "structure_after_r2SCAN": {"cell_angstrom": [10.5, 10.5, 29.0], "elements": "O O O O Si O O Si Si Si O O Si O O O O Si Si O O O O O Si Si O Si O O O O O Si Si Si O Si Si Si Si O O O O O O Si O O O O O O O O O O Si Si Si O O Si O O Si O O O Si O O O O O Hf O O Hf O O O O Hf O O O O O O O Hf O Hf O Hf O O Hf O O Hf Hf Hf Hf O Hf Hf O O Hf O O Hf O O O O O O Hf Hf O Hf O O O O O Hf Hf Hf O O Hf O Hf O O Hf O O O O Ce Ce O O Ce O O Ge Ce Ge Ge O Ge O O O O O O O O O O", "tags": "101101000001100010010001011001010111111110001101100101011110111010010001211112222122122111112211122211121112211212122121211121121212222212211222111111111111111111111111", "positions_angstrom": [[2.773, 6.905, 9.72], [8.428, 9.501, 7.256], [1.526, 2.494, 9.272], [8.177, 2.751, 13.084], [6.46, 1.243, 5.779], [6.676, 7.03, 11.918], [7.334, 5.438, 5.496], [0.918, 10.482, 6.293], [5.293, 10.36, 8.024], [8.407, 6.592, 5.955], [3.147, 2.494, 5.862], [10.228, 1.4, 13.798], [6.522, 8.208, 10.839], [2.041, 4.934, 5.832], [6.105, 4.55, 7.746], [6.341, 0.931, 7.372], [5.197, 0.1, 9.615], [0.314, 2.493, 8.106], [7.405, 8.448, 7.951], [2.105, 9.742, 9.846], [0.814, 1.424, 7.016], [8.409, 8.034, 5.124], [5.873, 8.886, 7.563], [4.9, 5.314, 9.893], [0.693, 5.272, 6.7], [6.254, 0.485, 10.783], [7.573, 0.905, 9.975], [3.574, 0.929, 5.907], [9.287, 2.164, 8.499], [4.392, 2.808, 9.661], [3.861, 0.274, 7.383], [3.403, 9.298, 12.252], [2.281, 0.068, 5.395], [0.716, 9.38, 9.094], [3.74, 10.127, 16.219], [1.878, 3.763, 12.839], [6.076, 4.493, 12.579], [1.224, 6.574, 9.461], [9.122, 1.158, 9.779], [7.276, 5.586, 12.33], [2.4, 10.236, 11.357], [7.872, 6.982, 7.447], [10.147, 10.115, 5.345], [5.003, 0.852, 5.109], [6.513, 9.631, 11.633], [0.319, 7.913, 9.614], [0.218, 3.897, 7.365], [9.658, 2.359, 12.628], [2.964, 1.223, 11.175], [9.927, 5.966, 5.929], [1.153, 6.205, 7.928], [5.075, 7.908, 10.171], [7.592, 0.254, 5.119], [0.976, 10.265, 12.154], [3.555, 4.084, 7.873], [9.695, 1.789, 11.146], [3.849, 6.521, 12.075], [8.328, 5.156, 11.169], [2.857, 2.564, 10.264], [6.264, 4.364, 6.114], [4.153, 6.626, 10.469], [10.015, 10.362, 9.504], [0.662, 5.511, 10.508], [4.898, 4.13, 8.786], [0.224, 3.596, 12.642], [6.743, 2.852, 5.664], [3.355, 4.049, 6.247], [2.604, 3.723, 11.4], [0.94, 9.397, 7.497], [4.732, 4.597, 5.559], [8.635, 9.6, 5.646], [7.535, 8.389, 9.573], [5.149, 9.675, 21.944], [9.062, 0.91, 20.057], [1.277, 0.904, 19.951], [1.895, 5.156, 13.663], [6.203, 1.012, 15.752], [7.918, 0.929, 23.704], [2.62, 9.674, 21.738], [1.378, 2.676, 23.326], [7.918, 7.931, 23.715], [6.578, 4.303, 19.45], [7.918, 4.424, 23.71], [5.474, 4.43, 23.752], [7.822, 2.691, 19.581], [5.474, 7.924, 23.755], [5.153, 2.678, 21.939], [6.328, 6.346, 17.927], [6.538, 7.9, 19.896], [9.284, 2.748, 18.179], [3.772, 0.709, 20.086], [5.829, 1.679, 11.778], [6.623, 2.676, 23.332], [10.396, 9.675, 21.947], [2.422, 2.725, 19.674], [9.009, 4.457, 20.098], [10.381, 0.859, 18.419], [5.476, 0.928, 23.755], [7.869, 6.184, 21.754], [6.621, 9.675, 23.336], [9.39, 8.119, 12.128], [3.713, 4.618, 20.073], [10.313, 7.957, 18.523], [1.373, 6.176, 23.328], [5.111, 0.949, 18.611], [2.354, 9.64, 19.635], [3.814, 7.968, 20.01], [4.035, 7.926, 22.223], [6.617, 6.177, 23.336], [3.523, 4.2, 16.243], [0.713, 4.287, 16.262], [9.282, 7.928, 22.237], [6.5, 2.142, 17.538], [7.868, 9.677, 21.75], [7.673, 6.11, 19.575], [5.152, 6.178, 21.936], [10.73, 4.43, 23.757], [2.366, 10.427, 15.488], [2.671, 7.929, 23.702], [3.665, 9.461, 17.785], [10.398, 6.179, 21.942], [2.457, 6.197, 19.557], [7.663, 9.688, 19.64], [6.582, 1.03, 19.954], [4.038, 4.427, 22.22], [1.255, 4.447, 19.51], [9.027, 9.629, 18.16], [2.624, 2.678, 21.738], [3.734, 6.376, 17.923], [2.671, 4.423, 23.695], [5.154, 7.924, 18.435], [4.04, 0.926, 22.221], [9.286, 4.428, 22.235], [10.731, 0.927, 23.755], [10.4, 2.68, 21.943], [1.376, 9.674, 23.328], [1.24, 7.881, 19.966], [9.288, 0.927, 22.232], [2.671, 0.924, 23.692], [10.461, 1.03, 16.366], [10.357, 4.52, 18.067], [2.622, 6.182, 21.742], [10.729, 7.924, 23.759], [7.873, 2.682, 21.749], [6.19, 9.718, 18.152], [1.98, 2.155, 15.8], [5.065, 4.454, 17.805], [3.393, 7.446, 14.754], [1.428, 2.316, 17.947], [2.268, 5.851, 15.75], [4.089, 2.716, 18.615], [9.028, 7.907, 20.093], [9.633, 0.318, 15.033], [10.02, 5.969, 12.235], [0.144, 8.951, 12.918], [3.104, 7.749, 13.052], [1.006, 9.605, 18.135], [6.446, 2.834, 12.906], [5.128, 9.764, 15.484], [9.107, 6.172, 18.116], [4.198, 1.18, 16.664], [7.943, 0.362, 15.277], [10.197, 9.237, 14.606], [8.298, 5.762, 13.584], [2.408, 2.587, 13.813], [5.808, 2.373, 14.455], [1.109, 6.442, 17.826], [1.32, 7.614, 13.044]]}, "run_times": ["melt and quench of 2 cells with the learned potential PET-MAD, 64 runs (168 atoms): 2,917 to 5,629 s each on 4 vCPUs (AMD EPYC, Intel Xeon).", "r²SCAN relaxation, 128 runs (168 atoms): 474 to 12,619 s each on 16 vCPUs (AMD EPYC, Intel Xeon).", "HSE06 single point, 4 runs (168 atoms): 518 to 1,249 s each on 16 vCPUs (AMD EPYC, Intel Xeon)."]}